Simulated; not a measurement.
{"formula": "Zr2RuPdSb2", "space_group": "I-42d", "property": "lattice thermal conductivity", "of": {"temperature_K": 300}, "method": {"name": "the phonons' Boltzmann equation with three-phonon, four-phonon and isotope scattering, and wave-like tunnelling between branches, on forces from r²SCAN", "program": "The DFT code, phono3py 4.13 and FourPhonon 1.3, with our own scripts for the force constants", "known_error": "In our test of r²SCAN near 300 K on 44 crystals that are bonded in three dimensions, it lay typically 13% above single crystals' measured values and 50% above polycrystals', and one in ten was off by a factor of 2."}, "notes": ["The conductivity is a mean over directions, for the perfect lattice as it is at 0 K, whether or not that survives to this temperature.", "The force constants were fitted to the forces in 118 randomly displaced supercells, with Born charges found by perturbation theory with r²SCAN.", "The strongest bonds set the cubic forces' share, which says little of a loosely held atom.", "The carriers' medians are weighted by the heat that each mode carries, and that of the free path needn't be the product of the other two. These medians follow whichever modes still carry the heat, so more scattering can raise them.", "Branches are counted from the lowest at each wavevector.", "The phonons' mesh has 810 wavevectors, and a listed mode's share of the heat is that of all its equivalent wavevectors together. The modes nearest Γ also stand for the longer waves that the mesh misses, so their shares, and those of the lowest frequencies, depend on the mesh.", "Tunnelling between branches is in the conductivity, and is left out of the shares of the heat and of the medians.", "The crystal is taken as perfectly ordered, and any mixing of its elements on one kind of site, as in a solid solution, would usually lower the conductivity, and greatly if their masses differ widely.", "Wavevectors q are in the reciprocal axes of the conventional cell.", "The values leave out spin–orbit coupling."], "caution": "The crystal's structure or ground state is in some doubt; see the notes after the results.", "values": {"conductivity_W_per_m_K": 13, "conductivity_by_axis_W_per_m_K": {"a": 13, "b": 13, "c": 13}, "isotopically_pure_conductivity_W_per_m_K": 14, "conductivity_in_100_nm_grains_W_per_m_K": 7.8, "conductivity_by_axis_within_one_100_nm_grain_W_per_m_K": {"a": 8.0, "b": 8.0, "c": 7.5}, "frequency_below_which_heat_is_carried_in_100_nm_grains_cm-1": {"50%": 88, "90%": 155}, "percent_of_heat_by_the_lowest_three_branches_in_100_nm_grains": 54, "lattice_thermal_diffusivity_mm2_per_s": 7.0, "isochoric_heat_capacity_MJ_per_m3_K": 1.86, "heat_carriers": {"median_free_path_nm": 55, "median_speed_km_per_s": 2.6, "median_lifetime_ps": 18, "percent_of_heat_capacity_that_carries_half_the_heat": 2.3}, "frequency_below_which_heat_is_carried_cm-1": {"50%": 70, "90%": 139}, "percent_of_heat_by_frequency_cm-1": {"0 to 20": 5, "20 to 40": 17, "40 to 60": 18, "60 to 80": 18, "80 to 100": 14, "100 to 120": 9, "120 to 140": 9, "140 to 160": 4, "160 to 180": 3, "over 180": 3}, "percent_of_heat_by_branch": {"1": 22, "2": 20, "3": 27, "4": 4, "5": 3, "6": 2, "7 to 36": 23}, "modes_that_carry_the_most_heat": [{"branch": 3, "at": "q = (1/9, 0, 0)", "equivalent_wavevectors": 4, "frequency_cm-1": 30, "speed_km_per_s": 5.1, "lifetime_ps": 96, "percent_of_heat": 3.0}, {"branch": 3, "at": "q = (1/9, 0, 1/5)", "equivalent_wavevectors": 8, "frequency_cm-1": 41, "speed_km_per_s": 5.1, "lifetime_ps": 56, "percent_of_heat": 2.9}, {"branch": 3, "at": "q = (1/9, 1/9, 1/5)", "equivalent_wavevectors": 8, "frequency_cm-1": 51, "speed_km_per_s": 5.0, "lifetime_ps": 44, "percent_of_heat": 1.9}, {"branch": 2, "at": "q = (1/9, 0, 0)", "equivalent_wavevectors": 4, "frequency_cm-1": 17, "speed_km_per_s": 2.8, "lifetime_ps": 180, "percent_of_heat": 1.7}, {"branch": 1, "at": "q = (1/9, 0, 0)", "equivalent_wavevectors": 4, "frequency_cm-1": 16, "speed_km_per_s": 2.8, "lifetime_ps": 170, "percent_of_heat": 1.6}, {"branch": 2, "at": "q = (1/9, 0, 1/5)", "equivalent_wavevectors": 8, "frequency_cm-1": 22, "speed_km_per_s": 2.8, "lifetime_ps": 98, "percent_of_heat": 1.5}, {"branch": 3, "at": "q = (1/9, 1/9, 0)", "equivalent_wavevectors": 4, "frequency_cm-1": 43, "speed_km_per_s": 5.0, "lifetime_ps": 57, "percent_of_heat": 1.5}, {"branch": 3, "at": "q = (2/9, 1/9, 1/5)", "equivalent_wavevectors": 16, "frequency_cm-1": 71, "speed_km_per_s": 4.7, "lifetime_ps": 22, "percent_of_heat": 1.5}], "heat_capacity_weighted_anharmonic_linewidth_percent_of_frequency": 0.36, "cubic_forces_at_classical_thermal_displacements_percent_of_harmonic": 13, "four_phonon_percent_of_heat_carrying_phonons_scattering": 4, "tunnelling_percent_of_conductivity": 3}, "structure": {"cell": {"a": 6.336, "c": 12.638}, "sites": [["Zr", "8d", 0.2443, 0.25, 0.125], ["Ru", "4a", 0, 0, 0], ["Pd", "4b", 0, 0, 0.5], ["Sb", "8d", 0.7559, 0.25, 0.125]], "relaxed_in": "r²SCAN", "starting_structure": "a calculated one from the Open Quantum Materials Database"}, "ground_state": {"method": "r²SCAN", "program": "dft", "energy_above_hull_meV_per_atom": 0, "magnetic_order": "none"}, "notes_on_the_results": {"notes": ["The conductivity would be 4% higher without four-phonon scattering, and 1% lower in the relaxation-time approximation.", "Our own correction for the longest sound waves, which phono3py's mesh samples poorly, gives 8% of the conductivity.", "The grains' walls are taken to scatter every phonon. The conductivity in grains includes 0.39 W/(m K) of tunnelling, which was calculated again with the walls' scattering added to the modes' widths. The values by axis within one grain include tunnelling.", "Tunnelling isn't calculated again for the mean values without four-phonon scattering and with one isotope of each element, but is held at 0.40 W/(m K).", "By the fitted force constants, the lowest optical mode at Γ is 110 cm⁻¹, with 66% of its kinetic energy on Sb and 34% on Zr; and the lowest mode of the waves that double the cell, at the zone-boundary point q = (0, 0, 1), is 69 cm⁻¹, moving the atoms mostly perpendicular to c, with 42% of its kinetic energy on Sb, 25% on Zr, 17% on Pd and 17% on Ru. A mode can be low because its atoms are heavy, so these shares needn't show which atom is held most loosely.", "A separate calculation of its harmonic spectrum, by frozen waves, found no imaginary mode at its own wavevectors.", "The remaining notes are on the crystal's structure and ground state.", "Without spin–orbit coupling, a narrow gap in r²SCAN of a compound of Sb, Te, Hg or Tl can be too wide as well as too narrow."]}, "run_times": {"this_property": ["Drawing of randomly displaced supercells: 1 s on 4 vCPUs (AMD EPYC).", "r²SCAN single point, 112 runs: from 11 s (36 atoms, 12 k-points) to 46 s (60 atoms, 12 k-points) on 16 vCPUs (AMD EPYC), summing to 42 min.", "r²SCAN single point, 10 runs (36 atoms, 9 k-points): 36 to 46 s each on 4 vCPUs (Intel Xeon), summing to 6.5 min.", "r²SCAN DFPT permittivity and Born charges with their ground state (12 atoms, 5×5×5 k-mesh, further k-points of its own for the field's response): 52 s on 16 vCPUs (AMD EPYC).", "phono3py and FourPhonon, phonon Boltzmann transport with three-phonon scattering and randomly sampled four-phonon processes, after a fit of force constants to given forces (12 atoms, 810 three-phonon q-points): 4.9 min on 16 vCPUs (AMD EPYC).", "Together these used 13 vCPU-hours."]}}